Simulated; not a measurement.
{"formula": "Ta4Mn3Co", "space_group": "Pmmm", "property": "optical response and colour of a metal", "method": {"name": "r²SCAN", "program": "dft", "known_error": "In our tests on 21 metals, its reflectance near 633 nm missed the measured one by 4 percentage points in the median, but by 19 to 28 in copper, TiN and AuAl₂, and in an earlier test by 38 in VN."}, "notes": ["The spectrum is that of independent particles, without local fields or spin–orbit coupling. The free electrons' damping isn't calculated, but taken as 0.1 eV. The transitions between bands are smeared by 0.1 eV, and their lifetimes, which would smooth peaks and dips, are left out.", "A reflectance is a flat surface's at normal incidence, and the colour is that of its mirror reflection in daylight. They and ε are means over polarisations. The film is free-standing and has that mean ε, and the sunlight is AM1.5G. The sphere is far smaller than the wavelength, and a value for a range is a mean over photon energy.", "These are the figures of the magnetic order that is given, and can change much with that order. The plasma energy and colour can be far off if the moments are false.", "The lowest plasmon is taken as the first energy at which ε₁ rises through zero with an ε₂ under 2, or under 5 if that zero is sharp. The strongest peak of energy loss can lie far higher. Over 8 eV ε₁ often grazes zero, so the plasmon can be many eV wide, and another zero could have counted. Its energy hasn't been tested against measurement.", "The remaining notes are on the crystal's structure and ground state.", "r²SCAN puts the magnetic metals Cr, Fe and Co too low in energy beside many of their compounds, so one that has been made can seem unstable, most of all where that element is among its competing phases.", "r²SCAN can give a metal moments that are too large, or that the real one lacks, and can choose the wrong order."], "values": {"unscreened_plasma_energy_of_free_electrons_eV": 4.05, "least_unscreened_plasma_energy_over_polarisations_eV": 3.66, "polarisation_of_plasmon_and_onset": "along a", "lowest_plasmon_eV": 22.19, "interband_onset_eV": null, "reflectance_percent": {"450 nm": 57, "550 nm": 57, "633 nm": 57, "650 nm": 57}, "permittivity_at_633_nm": {"ε1": 17, "ε2": 33}, "interband_ε2": {"0.5 eV": 17, "0.75 eV": 15, "1 eV": 15, "1.25 eV": 21, "1.5 eV": 28, "2 eV": 32, "3 eV": 28, "5 eV": 16}, "colour_CIELAB": {"L*": 80, "a*": 0, "b*": 0, "C*": 0}, "sunlight_absorbed_by_an_opaque_piece_percent": 44, "daylight_through_a_10_nm_film_percent": 12, "width_of_hyperbolic_range_eV": 0.0, "absorption_of_a_small_sphere_in_water_um2_per_um3": {"400 to 700 nm": 7.5, "700 to 1350 nm": 2.6}, "mean_interband_ε2_from_800_to_2500_nm": 19}, "structure": {"cell": {"a": 3.05, "b": 4.32, "c": 8.626}, "sites": [["Ta", "1a", 0, 0, 0], ["Ta", "1c", 0, 0, 0.5], ["Ta", "2r", 0, 0.5, 0.2479], ["Mn", "1f", 0.5, 0.5, 0], ["Mn", "2s", 0.5, 0, 0.2505], ["Co", "1h", 0.5, 0.5, 0.5]], "relaxed_in": "r²SCAN", "starting_structure": "a calculated one from the Alexandria database"}, "ground_state": {"method": "r²SCAN", "program": "dft", "energy_above_hull_meV_per_atom": 19, "magnetic_order": "ferromagnetic"}, "notes_on_the_results": {"notes": ["The free electrons' plasma energy is 4.05 eV (4.3 along a, 4.2 along b and 3.7 along c). The plasmon is given for light polarised along a, where the crystal conducts best. That polarisation's ε₁ first rises through zero at 0.67 eV, but with an ε₂ of 17 that is too damped to count as a plasmon. The lowest zero that is sharp, or has little loss, is the plasmon at 22.19 eV.", "Up to 8 eV, the mean ε₂ of the transitions between bands has a local peak of 32 at 2.0 eV. For light polarised along a, the ε₂ of the transitions between bands is already over 1 at 0.3 eV, the lowest energy that is looked at, so no onset is given. A clear window, in which it stays under 1 just above the plasmon, is looked for only where the plasmon lies under 5 eV.", "At 633 nm, depending on the polarisation, it reflects 56% along a, 58% along b and 57% along c, a contrast of 2 points.", "The absorption of a small sphere of it in water has no strong, clear peak between 0.5 and 5 eV, but rises to 34 μm² per μm³ by 5 eV. The sphere's plasmon needs ε₁ near −3.5 and a small ε₂.", "From 3.08 eV to 3.15 eV, ε₁ is negative for one polarisation and positive for another. But to count as hyperbolic it has to be larger in size than ε₂ in both, and no such range is 0.05 eV wide. Within that stretch it comes nearest at 3.11 eV, where ε is 0.56 + 26i along a, −0.45 + 26i along b and 0.09 + 27i along c."]}, "run_times": {"this_property": ["r²SCAN single point with independent-particle optics (8 atoms, 768 k-points, 384-point k-mesh for the optics, 135 bands, k·p interpolation between the k-points, spin-polarised): 73 s on 16 vCPUs (AMD EPYC)."]}}